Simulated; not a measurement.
{"formula": "CaO2", "space_group": "C2/c", "property": "dielectric response", "method": {"name": "r²SCAN perturbation theory, at 0 K", "program": "dft", "known_error": "In our tests against measurements, in r²SCAN, electronic permittivities of main-group and closed-shell compounds were typically 4% too high (65 crystals), and static ones under 20 were 4% off (85, mostly measured at room temperature)."}, "notes": ["The indices and the reflectance, at normal incidence, hold well below the gap and above the vibrations, and the polarisability is by Clausius and Mossotti's relation. A single permittivity is a mean over directions, and the single index and the reflectance follow from the mean electronic permittivity. The principal indices are listed lowest first, and the birefringence is their spread.", "Tensors have x along a and y in the plane of a and b, and a Born tensor is that of the atom at its site's listed position, with a row for each direction of the field.", "The listed frequencies are harmonic, at Γ and transverse, with each degenerate set given once. Stability away from Γ wasn't calculated.", "The remaining notes are on the crystal's structure and ground state.", "The gap in r²SCAN is typically 20 to 30% too narrow, by our tests."], "values": {"static_permittivity": 8.27, "electronic_permittivity": 3.19, "ionic_permittivity": 5.08, "refractive_index": 1.79, "principal_refractive_indices": [1.699, 1.76, 1.896], "birefringence": 0.197, "reflectance_below_the_gap": 0.08, "electronic_polarisability_Å3_per_formula_unit": 3.82, "static_permittivity_tensor": [[7.91, 0, -0.52], [0, 7.95, 0], [-0.52, 0, 8.95]], "electronic_permittivity_tensor": [[3.03, 0, -0.28], [0, 3.1, 0], [-0.28, 0, 3.45]], "born_charges_e": [{"site": "Ca", "mean": 2.42, "tensor": [[2.39, 0, 0.12], [0, 2.41, 0], [0.08, 0, 2.45]]}, {"site": "O", "mean": -1.21, "tensor": [[-1.2, -0.03, -0.06], [-0.05, -1.2, -0.2], [-0.04, -0.16, -1.23]]}], "infrared_active_frequencies_cm-1": [255, 277, 281, 284, 314, 364], "permittivity_that_each_adds": [0.78, 1.25, 1.33, 0.0, 1.43, 0.29], "other_optical_frequencies_cm-1": [159, 179, 301, 333, 341, 344, 358, 865, 892], "highest_polar_longitudinal_frequency_cm-1": 504}, "measured": ["Measured on CaO2 (tetragonal, I4/mmm): refractive index 1.895 (at 589 nm)."], "structure": {"cell": {"a": 6.768, "b": 3.636, "c": 6.995, "beta": 118.15}, "sites": [["Ca", "4e", 0, 0.1422, 0.25], ["O", "8f", 0.2434, 0.1434, 0.0879]], "relaxed_in": "r²SCAN", "starting_structure": "a calculated one from the Open Quantum Materials Database"}, "ground_state": {"method": "r²SCAN", "program": "dft", "energy_above_hull_meV_per_atom": 0, "magnetic_order": "none"}, "notes_on_the_results": {"notes": ["Of the 5.08 that the ions add to the mean permittivity, 1.43 comes from the vibration at 314 cm⁻¹ (kinetic energy 62% O and 38% Ca), 1.33 from that at 281 cm⁻¹ (63% O and 37% Ca) and 1.25 from that at 277 cm⁻¹ (69% O and 31% Ca). The lowest vibration that adds 0.1 or more is at 255 cm⁻¹ (80% O and 20% Ca), and adds 0.78. The polar vibrations' mean frequency, weighted by what each adds and taken over inverse squares, is 286 cm⁻¹.", "The lowest optical vibration's kinetic energy is 74% Ca and 26% O, and the highest one's 100% O.", "The structure's symmetry forbids piezoelectricity."]}, "run_times": {"this_property": ["r²SCAN DFPT Γ-point phonons, permittivity and Born charges with their ground state (6 atoms, 128 k-points, further k-points of its own for the field's response): 12 s on 16 vCPUs (AMD EPYC)."]}}